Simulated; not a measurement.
{"formula": "Y2HfO5", "space_group": "P2_1/c", "property": "relaxed structure and formation energy", "method": {"name": "r²SCAN", "program": "dft", "known_error": "On oxides and halides in our tests, it missed measured formation enthalpies by 0.07 eV per atom and volumes by 1% on average. Its competing phases and elements may have used any of our builds. Put on one zero, their energies agreed within 0.13 meV per atom in nine of ten, but about one magnetic run in fifty ended in another state."}, "notes": ["The values with spin–orbit coupling rest on a further run, with no atom moved. All the others leave it out.", "The hull is built from a list of measured and predicted phases of these elements, in the same method. Most of those were relaxed by a learned potential and then loosely by DFT, which in a few left the potential's cell as it was.", "In our tests the cohesive energies of 22 transition metals missed by 0.4 eV per atom on average, and a compound carries its elements' errors in proportion.", "A label such as Y1 counts that element's sites, in the structure's order.", "The formation energy is relative to hcp Y (ferromagnetic in r²SCAN, unlike the real metal; the moments lower that metal by about 40 meV per Y atom), hcp Hf and O₂ molecules.", "The gap in r²SCAN is typically 20 to 30% too narrow, by our tests."], "structure": {"cell": {"a": 9.519, "b": 7.123, "c": 6.472, "beta": 105.47}, "sites": [["Y", "4e", 0.0273, 0.1262, 0.2415], ["Y", "4e", 0.355, 0.1293, 0.04], ["Hf", "4e", 0.316, 0.6108, 0.06], ["O", "4e", 0.1023, 0.6312, 0.9896], ["O", "4e", 0.1101, 0.1111, 0.9346], ["O", "4e", 0.2806, 0.1012, 0.3458], ["O", "4e", 0.3315, 0.6714, 0.3794], ["O", "4e", 0.4549, 0.1023, 0.743]], "relaxed_in": "r²SCAN", "before_relaxation": {"source": "a calculated one from the Materials Project", "space_group": "P2_1/c", "cell": {"a": 9.688, "b": 7.234, "c": 6.512, "beta": 104.73}, "sites": [["Y", "4e", 0.0308, 0.1238, 0.2391], ["Y", "4e", 0.3532, 0.1375, 0.0293], ["Hf", "4e", 0.3112, 0.6109, 0.0615], ["O", "4e", 0.1015, 0.6373, 0.9953], ["O", "4e", 0.1099, 0.1118, 0.9254], ["O", "4e", 0.2764, 0.0904, 0.3355], ["O", "4e", 0.3484, 0.6774, 0.3895], ["O", "4e", 0.4348, 0.1064, 0.7294]]}}, "values": {"formation_energy_eV_per_atom": -3.777, "energy_above_hull_meV_per_atom": 97, "cohesive_energy_eV_per_atom": 7.38, "band_gap_eV": 4.67, "gap_is_direct": false, "least_direct_gap_eV": 4.77, "density_g_per_cm3": 6.85, "volume_Å3_per_atom": 13.22, "magnetic_order": "none", "formation_energy_with_spin_orbit_eV_per_atom": -3.776, "band_gap_with_spin_orbit_eV": 4.67, "least_direct_gap_with_spin_orbit_eV": 4.77, "dimensions_of_bonding": 3, "is_polar": false, "nearest_neighbours_Å": {"Hf–O": 1.97, "Y–O": 2.25}, "neighbours": {"Y1": "7 O at 2.25 to 2.42 Å", "Y2": "8 O (7 at 2.25 to 2.57 and 1 at 2.91 Å) [distorted YO₈ cube]", "Hf": "5 O at 1.97 to 2.15 Å", "O1, O3 and O5": "1 Hf at 1.97 to 2.15 Å and 3 Y at 2.28 to 2.57 Å", "O2": "4 Y (2 at 2.25, 1 at 2.27 and 1 at 2.33 Å)", "O4": "2 Hf at 1.97 and 2.08 Å (139° apart) and 2 Y at 2.36 and 2.91 Å"}, "shortest_distances_of_other_pairs_Å": {"Y–Hf": 3.41, "Y–Y": 3.47, "Hf–Hf": 3.8}, "lowest_mixture_of_other_formulas": [{"formula": "Y4Hf3O12", "space_group": "P-1", "share_of_atoms": 0.792, "formation_energy_eV_per_atom": -3.875, "structure_is_from": "our own calculations"}, {"formula": "Y2O3", "space_group": "Ia-3", "share_of_atoms": 0.208, "formation_energy_eV_per_atom": -3.871, "structure_is_from": "the Materials Project"}], "energy_above_that_mixture_meV_per_atom": 97}, "notes_on_the_results": {"notes": ["DFT reaches this structure both by itself and after a learned potential has taken the relaxation's first steps. No distortion of lower symmetry was looked for, except any that an order of spins or orbitals brings, so the crystal may be unstable against one.", "Through its 7 O, Y1 shares edges with 8 Y and 1 Hf, and corners with 1 Y and 2 Hf. Through its 8 O, Y2 shares a face with 1 Y, edges with 4 Y and 3 Hf, and corners with 3 Y and 3 Hf. Through its 5 O, Hf shares edges with 4 Y, and corners with 5 Y and 2 Hf (Hf–O–Hf 139°).", "Another structure of this formula, one from the Materials Project in space group Pnma, lies 65 meV per atom below the crystal. That structure has a formation energy of −3.842 eV per atom and 13.7 Å³ per atom, and is listed with 32 atoms in its primitive cell. On its own mesh of k-points, that structure's gap is 4.3 eV in r²SCAN.", "No moments survive from a start with parallel spins.", "The band gap is indirect, from a point near k = (0.17, 0, 0.39) to the zone-boundary point k = (0, 0.5, 0). The least direct gap lies at a point near k = (0, 0.41, 0). Here k is in the reciprocal axes of the conventional cell."]}, "run_times": {"relaxation_and_ground_state": ["The learned potential PET-MAD, first guess at the structure, which DFT may not use (32 atoms): 13 s on 4 vCPUs (Intel Xeon).", "r²SCAN single point, 3 runs (32 atoms): from 11 s (24 k-points, spin-polarised) to 16 s (90 k-points) on 16 vCPUs (AMD EPYC), summing to 42 s.", "r²SCAN single point (32 atoms, 18 k-points): 14 s on 4 vCPUs (AMD EPYC).", "r²SCAN relaxation, 2 runs (32 atoms, 6 steps): 13 s (18 k-points) and 15 s (24 k-points) on 16 vCPUs (AMD EPYC).", "r²SCAN single point with band energies, 3 runs (32 atoms, 24 k-points): from 11 s (bands at 15 k-points) to 25 s (bands at 72 k-points) on 16 vCPUs (AMD EPYC), summing to 49 s.", "r²SCAN+SOC single point with band energies (32 atoms, 18 k-points, bands at 16 k-points): 31 s on 16 vCPUs (AMD EPYC).", "Together these used 42 vCPU-minutes."]}}